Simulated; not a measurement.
{"material": "amorphous Al₀.₆Y₀.₄O₁.₅ on GaAs", "family": "amorphous insulators on silicon, germanium and other cubic channels", "design": {"channel": "GaAs", "host": "Al", "guest": "Y", "share": 0.4, "nitrogen": 0}, "what": "one periodic stack of amorphous Al₀.₆Y₀.₄O₁.₅ and GaAs(001), with two interfaces", "formula": "Al35Ga48Y23As40O99", "method": "A stack is periodic, with two abrupt interfaces on GaAs(001), and has no native oxide, interlayer, hydrogen or fixed charge. Both of the channel's faces end in Ga. The insulator has just enough extra anions to take the electrons of the faces' cut bonds. The insulator was melted and quenched between the faces by the learned potential PET-MAD, with every mass set to 25 u, under restraints that keep the channel whole, its back bonds free of anions, the anions apart and the film unpolarised. Then r²SCAN relaxed it for up to about eight steps at one k-point, with the channel's inner planes held, and lined up the two sides by the potentials at their atoms. The insulator's edges are medians over 6 cells of the glass alone, which PET-MAD quenched and r²SCAN relaxed. They are from PBE0 with 1/ε∞ of exact exchange, in one snapshot of PET-MAD's zero-point and 300 K vibrations. The channel's edges are HSE06's at r²SCAN's lattice, with the valence edge raised as spin–orbit coupling raises r²SCAN's. The code is our DFT code, but for the channel's lattice and spin–orbit shift and the glass's ε∞, which are VASP's.", "check_against_measurements": {"summary": "This method failed its check, against internal photoemission from one group on 12 channels and photoemission from seven groups on silicon. Between channels, a change in the insulator's conduction edge over the channel's valence edge was 0.68 eV off (root mean square), where 0.5 was allowed and predicting no change gives 0.70. A change of insulator was 0.69 eV off for electrons, against 0.64, and 0.87 for holes, against 0.92. Without silica, both were about twice as far off as predicting no change. Against internal photoemission, the conduction edges of insulators other than silica lay 0.5 eV too low on silicon, on average, and 0.5 eV too high on germanium. Barriers for holes were 0.7 eV too high on average, and Al₂O₃'s and HfO₂'s on silicon 0.9 to 2.3 eV too high. Nine of the alloy channels weren't compared, SiGe among them. The channel's gap, which the barrier for electrons subtracts, is unchecked, as are the density, the permittivity and the bonds.", "properties": {}}, "caveats": ["The potential feels no long-range field, and it sets where the ions near the interface end up, and so the interface's dipole. Melting eight pairs again in r²SCAN moved their mean barriers by up to 0.7 eV, and the standard errors leave that out.", "A stack has a gap if r²SCAN gives it over 0.3 eV at its one k-point. The others are averaged in, and the mean is unsound if they are the majority.", "By our own rule, a cell is partly crystallised if its cations' strongest Bragg peak is over half a perfect crystal's. Glassy ones have 0.15 to 0.4 of it, and some lie between.", "The hybrid's gaps of these glasses can miss those of real films by about 2 eV either way. Silica's is 9.9 eV against a measured 8.9 (Afanas'ev and Stesmans, 2000)."], "against_photoemission": "This very pair wasn't compared. In the check's Al₂O₃ on GaAs, the insulator's conduction edge over the channel's valence edge is 0.12 eV below one group's measured value, and the barrier for holes is 1.19 eV above what follows from that group's gap of the insulator. This design may miss by another amount.", "this_stack": {"electron_barrier_ev": 1.809, "hole_barrier_ev": 3.595, "r2scan_gap_at_one_k_point_ev": 1.715}, "mean_of_all_stacks": {"electron_barrier_ev": 2.099, "hole_barrier_ev": 3.305, "percent_with_a_gap": 100.0}, "partly_crystallised": false, "strongest_bragg_peak_of_the_cations": 0.19, "mean_atom_of_the_channel_faces": {"bonds_to_insulator_anions": 1.938, "bonds_to_insulator_cations": 0.125, "bonds_along_the_face": 0.0, "share_with_under_four_bonds": 0.062}, "largest_force_left_ev_angstrom": 0.08, "quench_ps": 13.8, "structure_from_learned_potential": {"lattice_angstrom": [[11.336, 0.0, 0.0], [0.0, 11.336, 0.0], [0.0, 0.0, 32.666]], "sites_fractional": [["Ga", 0.0173, 0.0066, 0.4459], ["Ga", 0.2512, 0.2439, 0.4322], ["Ga", 0.9965, 0.4927, 0.4319], ["Ga", 0.2897, 0.7743, 0.4219], ["Ga", 0.4967, 0.9646, 0.4461], ["Ga", 0.7891, 0.2664, 0.4263], ["Ga", 0.4771, 0.468, 0.443], ["Ga", 0.7963, 0.7677, 0.4316], ["As", 0.1287, 0.3716, 0.3894], ["As", 0.3911, 0.1162, 0.3969], ["As", 0.1278, 0.8829, 0.3944], ["As", 0.3861, 0.6106, 0.3916], ["As", 0.6246, 0.3745, 0.3945], ["As", 0.897, 0.1192, 0.39], ["As", 0.6311, 0.8711, 0.3948], ["As", 0.8857, 0.6245, 0.3871], ["Ga", 0.0046, 0.2524, 0.3458], ["Ga", 0.2568, 0.0063, 0.3495], ["Ga", 0.0059, 0.7537, 0.3468], ["Ga", 0.2492, 0.4989, 0.3471], ["Ga", 0.5037, 0.2475, 0.3494], ["Ga", 0.7515, 0.0017, 0.3493], ["Ga", 0.5064, 0.7514, 0.3483], ["Ga", 0.7483, 0.5033, 0.3481], ["As", 0.125, 0.125, 0.3037], ["As", 0.375, 0.375, 0.3037], ["As", 0.125, 0.625, 0.3037], ["As", 0.375, 0.875, 0.3037], ["As", 0.625, 0.125, 0.3037], ["As", 0.875, 0.375, 0.3037], ["As", 0.625, 0.625, 0.3037], ["As", 0.875, 0.875, 0.3037], ["Ga", 0.0, 0.0, 0.2603], ["Ga", 0.25, 0.25, 0.2603], ["Ga", 0.0, 0.5, 0.2603], ["Ga", 0.25, 0.75, 0.2603], ["Ga", 0.5, 0.0, 0.2603], ["Ga", 0.75, 0.25, 0.2603], ["Ga", 0.5, 0.5, 0.2603], ["Ga", 0.75, 0.75, 0.2603], ["As", 0.125, 0.375, 0.2169], ["As", 0.375, 0.125, 0.2169], ["As", 0.125, 0.875, 0.2169], ["As", 0.375, 0.625, 0.2169], ["As", 0.625, 0.375, 0.2169], ["As", 0.875, 0.125, 0.2169], ["As", 0.625, 0.875, 0.2169], ["As", 0.875, 0.625, 0.2169], ["Ga", 0.0, 0.25, 0.1735], ["Ga", 0.25, 0.0, 0.1735], ["Ga", 0.0, 0.75, 0.1735], ["Ga", 0.25, 0.5, 0.1735], ["Ga", 0.5, 0.25, 0.1735], ["Ga", 0.75, 0.0, 0.1735], ["Ga", 0.5, 0.75, 0.1735], ["Ga", 0.75, 0.5, 0.1735], ["As", 0.125, 0.125, 0.1301], ["As", 0.375, 0.375, 0.1301], ["As", 0.125, 0.625, 0.1301], ["As", 0.375, 0.875, 0.1301], ["As", 0.625, 0.125, 0.1301], ["As", 0.875, 0.375, 0.1301], ["As", 0.625, 0.625, 0.1301], ["As", 0.875, 0.875, 0.1301], ["Ga", 0.0054, 0.0001, 0.0846], ["Ga", 0.2549, 0.2457, 0.0872], ["Ga", 0.9984, 0.5043, 0.0894], ["Ga", 0.2503, 0.752, 0.084], ["Ga", 0.5017, 0.0028, 0.0875], ["Ga", 0.7469, 0.2517, 0.0847], ["Ga", 0.4992, 0.5033, 0.0853], ["Ga", 0.752, 0.75, 0.0867], ["As", 0.1302, 0.3826, 0.0503], ["As", 0.3888, 0.1311, 0.041], ["As", 0.1443, 0.8896, 0.0376], ["As", 0.3739, 0.6252, 0.0381], ["As", 0.625, 0.3863, 0.0395], ["As", 0.8788, 0.128, 0.0424], ["As", 0.6295, 0.8835, 0.0449], ["As", 0.889, 0.6341, 0.0446], ["Ga", 0.9965, 0.2772, 0.0071], ["Ga", 0.295, 0.0011, 0.9909], ["Ga", 0.001, 0.7734, 0.9999], ["Ga", 0.2422, 0.4884, 0.9986], ["Ga", 0.4834, 0.2807, 0.995], ["Ga", 0.7712, 0.987, 0.9999], ["Ga", 0.4917, 0.7766, 0.0027], ["Ga", 0.7806, 0.4974, 0.0024], ["O", 0.0771, 0.5752, 0.4682], ["O", 0.399, 0.6271, 0.7534], ["O", 0.0277, 0.9143, 0.6885], ["O", 0.5427, 0.2653, 0.9427], ["Y", 0.0086, 0.4773, 0.7355], ["Al", 0.3175, 0.9149, 0.6657], ["O", 0.6694, 0.3272, 0.7234], ["O", 0.9424, 0.1327, 0.8188], ["O", 0.8928, 0.7074, 0.6931], ["O", 0.9457, 0.8324, 0.8528], ["O", 0.7683, 0.2078, 0.4793], ["O", 0.2695, 0.9854, 0.5483], ["Y", 0.7707, 0.2002, 0.6829], ["Y", 0.0668, 0.9693, 0.8325], ["O", 0.7732, 0.5628, 0.9512], ["Y", 0.8714, 0.8392, 0.7379], ["Al", 0.2334, 0.6455, 0.758], ["O", 0.2742, 0.1043, 0.9465], ["O", 0.069, 0.3175, 0.7666], ["O", 0.0289, 0.8696, 0.7733], ["O", 0.747, 0.4528, 0.5193], ["Y", 0.9871, 0.8615, 0.5588], ["Y", 0.3485, 0.1008, 0.8782], ["O", 0.1521, 0.5324, 0.9555], ["Al", 0.1614, 0.252, 0.6296], ["O", 0.8032, 0.8699, 0.5453], ["O", 0.1837, 0.754, 0.7229], ["O", 0.2047, 0.6729, 0.8814], ["O", 0.8667, 0.0701, 0.6504], ["Y", 0.646, 0.4416, 0.6529], ["O", 0.0985, 0.0771, 0.7512], ["O", 0.5327, 0.122, 0.7706], ["O", 0.3431, 0.3697, 0.461], ["O", 0.8234, 0.5383, 0.6401], ["O", 0.2667, 0.3503, 0.6486], ["Al", 0.339, 0.7246, 0.6278], ["Al", 0.0127, 0.0227, 0.6484], ["O", 0.5782, 0.7637, 0.9538], ["O", 0.4692, 0.3637, 0.7754], ["O", 0.8836, 0.379, 0.9865], ["O", 0.2761, 0.7059, 0.8115], ["O", 0.3033, 0.219, 0.7243], ["Al", 0.2885, 0.4135, 0.5104], ["Al", 0.6883, 0.5863, 0.5041], ["Al", 0.1798, 0.3112, 0.8596], ["O", 0.5573, 0.8552, 0.7401], ["O", 0.3896, 0.0242, 0.6375], ["Al", 0.2313, 0.256, 0.9497], ["O", 0.5675, 0.5665, 0.9056], ["O", 0.5759, 0.0003, 0.4951], ["O", 0.8918, 0.3801, 0.4524], ["Y", 0.9288, 0.4032, 0.9216], ["O", 0.2483, 0.9353, 0.8561], ["Y", 0.6579, 0.1343, 0.9038], ["O", 0.036, 0.33, 0.6105], ["O", 0.1261, 0.7629, 0.5266], ["O", 0.6155, 0.595, 0.7502], ["O", 0.0871, 0.6053, 0.7811], ["O", 0.2846, 0.2983, 0.9002], ["Al", 0.1271, 0.8997, 0.7315], ["Al", 0.1987, 0.1175, 0.7117], ["O", 0.88, 0.8731, 0.9863], ["O", 0.9561, 0.7557, 0.6143], ["Al", 0.2979, 0.7904, 0.858], ["O", 0.2213, 0.8353, 0.6339], ["Y", 0.4933, 0.2425, 0.7086], ["O", 0.265, 0.6087, 0.6495], ["O", 0.5027, 0.2352, 0.8556], ["O", 0.5027, 0.0008, 0.9015], ["Al", 0.0996, 0.6344, 0.9203], ["Al", 0.2255, 0.4802, 0.674], ["O", 0.9908, 0.0186, 0.5048], ["Al", 0.5218, 0.7236, 0.7642], ["O", 0.2055, 0.4404, 0.8322], ["O", 0.8737, 0.9051, 0.4479], ["O", 0.8225, 0.2487, 0.8984], ["O", 0.431, 0.7693, 0.8839], ["O", 0.9028, 0.3545, 0.6979], ["O", 0.9357, 0.2885, 0.5381], ["O", 0.8351, 0.4672, 0.7748], ["O", 0.0631, 0.505, 0.6691], ["O", 0.0809, 0.2738, 0.9586], ["Y", 0.4706, 0.5629, 0.5523], ["O", 0.3758, 0.8529, 0.4623], ["Y", 0.4302, 0.3062, 0.6029], ["Al", 0.4829, 0.8606, 0.9235], ["Al", 0.4897, 0.498, 0.743], ["O", 0.5748, 0.2569, 0.6488], ["O", 0.7458, 0.019, 0.9458], ["Al", 0.674, 0.6593, 0.9277], ["O", 0.3856, 0.7229, 0.5779], ["O", 0.0372, 0.2969, 0.8758], ["O", 0.7099, 0.7768, 0.6267], ["Al", 0.9997, 0.1839, 0.7694], ["Y", 0.0871, 0.7133, 0.6613], ["O", 0.0234, 0.0332, 0.5932], ["O", 0.739, 0.0379, 0.8497], ["O", 0.7212, 0.1043, 0.5545], ["O", 0.7468, 0.9774, 0.7723], ["Al", 0.3419, 0.0622, 0.5874], ["O", 0.1603, 0.137, 0.4624], ["Y", 0.5791, 0.9193, 0.647], ["O", 0.9919, 0.5634, 0.8888], ["O", 0.3932, 0.8814, 0.97], ["O", 0.0357, 0.7576, 0.9441], ["O", 0.5227, 0.4763, 0.6079], ["Y", 0.138, 0.1324, 0.5281], ["O", 0.4315, 0.8056, 0.6623], ["O", 0.6635, 0.5464, 0.8338], ["Y", 0.7844, 0.0125, 0.4952], ["O", 0.8513, 0.1872, 0.7523], ["O", 0.2446, 0.1837, 0.5916], ["Y", 0.7221, 0.8451, 0.8342], ["Al", 0.83, 0.3399, 0.5013], ["Al", 0.6861, 0.7995, 0.5708], ["O", 0.5785, 0.9157, 0.5791], ["O", 0.3319, 0.3531, 0.9781], ["Al", 0.7755, 0.3283, 0.7613], ["Al", 0.6044, 0.0, 0.7468], ["Al", 0.7833, 0.1104, 0.8028], ["O", 0.4786, 0.4383, 0.6951], ["O", 0.5391, 0.547, 0.4865], ["Al", 0.5488, 0.2474, 0.8035], ["O", 0.8124, 0.7123, 0.7898], ["O", 0.2238, 0.492, 0.7298], ["Al", 0.2681, 0.5747, 0.8431], ["Al", 0.7278, 0.5762, 0.7875], ["O", 0.9952, 0.0406, 0.8914], ["O", 0.8051, 0.3135, 0.6288], ["O", 0.399, 0.3849, 0.5454], ["O", 0.2777, 0.5717, 0.5169], ["Y", 0.8917, 0.8902, 0.9182], ["O", 0.6389, 0.6679, 0.5488], ["O", 0.1176, 0.1393, 0.6655], ["Al", 0.9405, 0.1759, 0.8745], ["O", 0.2341, 0.1963, 0.8285], ["O", 0.7389, 0.7672, 0.8945], ["O", 0.4674, 0.1332, 0.5682], ["Al", 0.5392, 0.625, 0.8544], ["O", 0.2583, 0.9734, 0.7106], ["Al", 0.1209, 0.608, 0.517], ["Al", 0.579, 0.0467, 0.5482], ["Al", 0.8357, 0.6926, 0.6416], ["Y", 0.8633, 0.1732, 0.5883], ["Y", 0.2608, 0.3338, 0.775], ["Y", 0.9729, 0.6559, 0.8295], ["Y", 0.4717, 0.3946, 0.8971], ["Al", 0.926, 0.4161, 0.6473], ["O", 0.557, 0.7468, 0.8167], ["O", 0.4128, 0.5317, 0.8508], ["O", 0.7066, 0.2543, 0.8048], ["O", 0.7618, 0.6883, 0.4763], ["O", 0.6248, 0.0543, 0.6966], ["O", 0.1645, 0.3323, 0.5274], ["Al", 0.0452, 0.3874, 0.5571], ["O", 0.0461, 0.5365, 0.5561], ["Y", 0.307, 0.8117, 0.526]]}, "structure_after_r2scan": {"lattice_angstrom": [[11.336, 0.0, 0.0], [0.0, 11.336, 0.0], [0.0, 0.0, 32.666]], "sites_fractional": [["Ga", 0.9867, 0.98, 0.4428], ["Ga", 0.2529, 0.2451, 0.4319], ["Ga", 0.9853, 0.4864, 0.4319], ["Ga", 0.2778, 0.7657, 0.4225], ["Ga", 0.4798, 0.9587, 0.4461], ["Ga", 0.779, 0.2602, 0.4251], ["Ga", 0.467, 0.4654, 0.4432], ["Ga", 0.7736, 0.7545, 0.4298], ["As", 0.1233, 0.3685, 0.3901], ["As", 0.3874, 0.114, 0.396], ["As", 0.1205, 0.8771, 0.3935], ["As", 0.3795, 0.6075, 0.3911], ["As", 0.6177, 0.3729, 0.3944], ["As", 0.8895, 0.1147, 0.389], ["As", 0.6176, 0.8673, 0.3942], ["As", 0.8789, 0.6199, 0.3865], ["Ga", 0.0022, 0.249, 0.346], ["Ga", 0.2535, 0.0046, 0.3495], ["Ga", 0.0007, 0.7485, 0.3464], ["Ga", 0.244, 0.4948, 0.3471], ["Ga", 0.5009, 0.245, 0.3489], ["Ga", 0.7451, 0.9966, 0.3494], ["Ga", 0.4997, 0.7468, 0.3478], ["Ga", 0.7438, 0.4984, 0.3478], ["As", 0.125, 0.125, 0.3037], ["As", 0.375, 0.375, 0.3037], ["As", 0.125, 0.625, 0.3037], ["As", 0.375, 0.875, 0.3037], ["As", 0.625, 0.125, 0.3037], ["As", 0.875, 0.375, 0.3037], ["As", 0.625, 0.625, 0.3037], ["As", 0.875, 0.875, 0.3037], ["Ga", 0.0, 0.0, 0.2603], ["Ga", 0.25, 0.25, 0.2603], ["Ga", 0.0, 0.5, 0.2603], ["Ga", 0.25, 0.75, 0.2603], ["Ga", 0.5, 0.0, 0.2603], ["Ga", 0.75, 0.25, 0.2603], ["Ga", 0.5, 0.5, 0.2603], ["Ga", 0.75, 0.75, 0.2603], ["As", 0.125, 0.375, 0.2169], ["As", 0.375, 0.125, 0.2169], ["As", 0.125, 0.875, 0.2169], ["As", 0.375, 0.625, 0.2169], ["As", 0.625, 0.375, 0.2169], ["As", 0.875, 0.125, 0.2169], ["As", 0.625, 0.875, 0.2169], ["As", 0.875, 0.625, 0.2169], ["Ga", 0.0, 0.25, 0.1735], ["Ga", 0.25, 0.0, 0.1735], ["Ga", 0.0, 0.75, 0.1735], ["Ga", 0.25, 0.5, 0.1735], ["Ga", 0.5, 0.25, 0.1735], ["Ga", 0.75, 0.0, 0.1735], ["Ga", 0.5, 0.75, 0.1735], ["Ga", 0.75, 0.5, 0.1735], ["As", 0.125, 0.125, 0.1301], ["As", 0.375, 0.375, 0.1301], ["As", 0.125, 0.625, 0.1301], ["As", 0.375, 0.875, 0.1301], ["As", 0.625, 0.125, 0.1301], ["As", 0.875, 0.375, 0.1301], ["As", 0.625, 0.625, 0.1301], ["As", 0.875, 0.875, 0.1301], ["Ga", 0.9998, 0.0033, 0.0844], ["Ga", 0.2487, 0.2508, 0.0867], ["Ga", 0.9978, 0.5054, 0.0889], ["Ga", 0.2471, 0.7519, 0.0843], ["Ga", 0.4991, 0.0038, 0.0876], ["Ga", 0.7447, 0.2521, 0.0855], ["Ga", 0.4973, 0.5033, 0.0854], ["Ga", 0.7494, 0.7504, 0.0866], ["As", 0.1195, 0.3808, 0.0473], ["As", 0.3798, 0.1302, 0.0417], ["As", 0.1335, 0.8865, 0.0382], ["As", 0.3658, 0.619, 0.0388], ["As", 0.6212, 0.382, 0.0397], ["As", 0.8687, 0.1293, 0.0415], ["As", 0.6222, 0.88, 0.0448], ["As", 0.8823, 0.6302, 0.0435], ["Ga", 0.9813, 0.2767, 0.0034], ["Ga", 0.2803, 0.9968, 0.9935], ["Ga", 0.9894, 0.772, 0.9993], ["Ga", 0.2367, 0.4837, 0.9962], ["Ga", 0.4778, 0.2738, 0.9959], ["Ga", 0.7595, 0.9859, 0.9996], ["Ga", 0.4785, 0.7729, 0.0048], ["Ga", 0.775, 0.4907, 0.0015], ["O", 0.0677, 0.5728, 0.4667], ["O", 0.3718, 0.6067, 0.7541], ["O", 0.0001, 0.8978, 0.6893], ["O", 0.5308, 0.2548, 0.943], ["Y", 0.9781, 0.463, 0.7357], ["Al", 0.2896, 0.8989, 0.6665], ["O", 0.6385, 0.3111, 0.7231], ["O", 0.9075, 0.1274, 0.8195], ["O", 0.8649, 0.6935, 0.6934], ["O", 0.9119, 0.8322, 0.8515], ["O", 0.7542, 0.199, 0.4773], ["O", 0.2472, 0.9711, 0.5484], ["Y", 0.7405, 0.1832, 0.6832], ["Y", 0.0375, 0.9706, 0.8313], ["O", 0.7419, 0.5545, 0.951], ["Y", 0.8459, 0.8201, 0.7401], ["Al", 0.2073, 0.6276, 0.7578], ["O", 0.2718, 0.0912, 0.9466], ["O", 0.0382, 0.3049, 0.7665], ["O", 0.0066, 0.8504, 0.7746], ["O", 0.733, 0.4409, 0.5191], ["Y", 0.9704, 0.8478, 0.5603], ["Y", 0.3167, 0.0855, 0.8777], ["O", 0.1618, 0.5314, 0.9506], ["Al", 0.1348, 0.2356, 0.6302], ["O", 0.7867, 0.8616, 0.5449], ["O", 0.1587, 0.7359, 0.7222], ["O", 0.1589, 0.6622, 0.8755], ["O", 0.8382, 0.0558, 0.6501], ["Y", 0.6201, 0.4245, 0.6557], ["O", 0.0643, 0.0642, 0.7527], ["O", 0.5017, 0.1046, 0.7715], ["O", 0.3351, 0.3707, 0.4608], ["O", 0.7961, 0.5238, 0.6403], ["O", 0.2402, 0.3333, 0.6495], ["Al", 0.3154, 0.7072, 0.6291], ["Al", 0.9837, 0.0069, 0.6497], ["O", 0.5497, 0.7551, 0.9535], ["O", 0.4381, 0.3443, 0.776], ["O", 0.8763, 0.3794, 0.9775], ["O", 0.2552, 0.6906, 0.8107], ["O", 0.2712, 0.2026, 0.7264], ["Al", 0.2749, 0.4054, 0.5109], ["Al", 0.6744, 0.575, 0.5047], ["Al", 0.1403, 0.3018, 0.8633], ["O", 0.5251, 0.8368, 0.7488], ["O", 0.3616, 0.0075, 0.6376], ["Al", 0.224, 0.2397, 0.9519], ["O", 0.5418, 0.5514, 0.9066], ["O", 0.5587, 0.9943, 0.4946], ["O", 0.8813, 0.3718, 0.452], ["Y", 0.8479, 0.4125, 0.9117], ["O", 0.2145, 0.9259, 0.8529], ["Y", 0.6244, 0.1156, 0.9036], ["O", 0.0107, 0.3158, 0.6104], ["O", 0.1097, 0.7519, 0.5274], ["O", 0.5872, 0.5739, 0.7552], ["O", 0.0609, 0.5911, 0.78], ["O", 0.254, 0.2829, 0.9006], ["Al", 0.1007, 0.8792, 0.7319], ["Al", 0.1659, 0.1022, 0.7135], ["O", 0.8709, 0.8746, 0.9865], ["O", 0.9316, 0.7386, 0.6142], ["Al", 0.2606, 0.7802, 0.8572], ["O", 0.1964, 0.8166, 0.6342], ["Y", 0.4611, 0.2258, 0.7098], ["O", 0.2391, 0.5903, 0.6492], ["O", 0.4668, 0.2193, 0.8566], ["O", 0.4715, 0.9859, 0.9011], ["Al", 0.0739, 0.62, 0.9201], ["Al", 0.1995, 0.4632, 0.6751], ["O", 0.9768, 0.0097, 0.5002], ["Al", 0.4912, 0.7015, 0.7695], ["O", 0.1759, 0.4275, 0.8343], ["O", 0.8465, 0.8935, 0.4466], ["O", 0.7785, 0.2365, 0.8937], ["O", 0.3774, 0.7625, 0.8895], ["O", 0.8747, 0.3379, 0.6973], ["O", 0.9205, 0.2735, 0.5372], ["O", 0.8067, 0.4469, 0.773], ["O", 0.0364, 0.4889, 0.6692], ["O", 0.0802, 0.2342, 0.964], ["Y", 0.4576, 0.5516, 0.5542], ["O", 0.3609, 0.8459, 0.4626], ["Y", 0.4047, 0.2941, 0.6037], ["Al", 0.4463, 0.8496, 0.9253], ["Al", 0.4616, 0.4784, 0.7446], ["O", 0.5459, 0.24, 0.6498], ["O", 0.7257, 0.0092, 0.9453], ["Al", 0.6427, 0.6526, 0.9282], ["O", 0.3679, 0.7093, 0.5796], ["O", 0.9956, 0.2981, 0.8793], ["O", 0.6872, 0.7672, 0.6264], ["Al", 0.9662, 0.1734, 0.7698], ["Y", 0.0615, 0.6954, 0.6615], ["O", 0.9973, 0.0162, 0.5948], ["O", 0.7038, 0.0202, 0.8489], ["O", 0.7001, 0.0967, 0.5537], ["O", 0.7214, 0.962, 0.7719], ["Al", 0.3162, 0.0492, 0.5877], ["O", 0.1794, 0.1423, 0.4654], ["Y", 0.5502, 0.907, 0.6457], ["O", 0.9578, 0.5575, 0.8896], ["O", 0.376, 0.8756, 0.9747], ["O", 0.0147, 0.7461, 0.9437], ["O", 0.4996, 0.4633, 0.6101], ["Y", 0.1231, 0.1251, 0.5248], ["O", 0.4059, 0.7915, 0.6635], ["O", 0.6541, 0.5132, 0.8367], ["Y", 0.766, 0.006, 0.4958], ["O", 0.8193, 0.1722, 0.7519], ["O", 0.2193, 0.1708, 0.5916], ["Y", 0.6969, 0.8287, 0.8353], ["Al", 0.8166, 0.3289, 0.5007], ["Al", 0.6696, 0.7914, 0.5709], ["O", 0.559, 0.9051, 0.5776], ["O", 0.3296, 0.3489, 0.9741], ["Al", 0.7421, 0.3107, 0.7617], ["Al", 0.5745, 0.9813, 0.7486], ["Al", 0.7514, 0.0951, 0.8035], ["O", 0.4498, 0.422, 0.6962], ["O", 0.525, 0.5397, 0.4878], ["Al", 0.516, 0.2295, 0.805], ["O", 0.7907, 0.6927, 0.7916], ["O", 0.1966, 0.4741, 0.7304], ["Al", 0.2459, 0.5603, 0.8434], ["Al", 0.708, 0.5568, 0.7896], ["O", 0.9663, 0.0362, 0.8912], ["O", 0.7771, 0.2981, 0.6288], ["O", 0.385, 0.3739, 0.5456], ["O", 0.2621, 0.5626, 0.5178], ["Y", 0.8684, 0.8827, 0.9182], ["O", 0.6258, 0.6586, 0.5487], ["O", 0.0887, 0.1241, 0.6662], ["Al", 0.9079, 0.171, 0.8758], ["O", 0.1844, 0.1823, 0.8312], ["O", 0.7146, 0.755, 0.8954], ["O", 0.4433, 0.1199, 0.569], ["Al", 0.5256, 0.5859, 0.8539], ["O", 0.2273, 0.9584, 0.7111], ["Al", 0.1051, 0.5977, 0.5169], ["Al", 0.5574, 0.0383, 0.5481], ["Al", 0.8098, 0.6785, 0.6418], ["Y", 0.8429, 0.1619, 0.5888], ["Y", 0.2271, 0.316, 0.7778], ["Y", 0.9645, 0.6579, 0.8308], ["Y", 0.4335, 0.3781, 0.903], ["Al", 0.8984, 0.4006, 0.6477], ["O", 0.5335, 0.7144, 0.822], ["O", 0.3891, 0.5094, 0.8513], ["O", 0.673, 0.2371, 0.8047], ["O", 0.7476, 0.6683, 0.4735], ["O", 0.5931, 0.0319, 0.6976], ["O", 0.149, 0.3268, 0.5277], ["Al", 0.0268, 0.3757, 0.5572], ["O", 0.0237, 0.5248, 0.5541], ["Y", 0.2907, 0.7988, 0.5272]]}, "definitions": "The barrier for holes is the channel's valence edge less the insulator's, and that for electrons is the insulator's conduction edge less the channel's. By our own rule, the glass's valence edge passes over one filled level for every 20 anions, which in oxides usually puts it 0.2 to 0.7 eV under the highest, and with nitrogen can put it further. Its conduction edge passes over up to as many empty levels that are spread over fewer than ten atoms.", "run_times": ["r²SCAN and HSE06 on the channel's crystal in our DFT code (8 atoms): 46 s on 16 vCPUs (Intel Xeon).", "melt, quench and vibrations of the glass with PET-MAD, 6 runs (110 atoms): 780 to 2,327 s each on 4 vCPUs (AMD EPYC, Intel Xeon).", "r²SCAN relaxation of the glass in our DFT code, 6 runs (110 atoms): 88 to 298 s each on 16 vCPUs (AMD EPYC, Intel Xeon).", "levels of the glass in our DFT code, once with HSE06 and twice with dielectric-dependent PBE0, 6 runs (110 atoms): 151 to 569 s each on 16 vCPUs (AMD EPYC).", "melt and quench of the insulator on the channel with PET-MAD, 10 runs (245 atoms): 569 to 1,278 s each on 16 vCPUs (AMD EPYC, Intel Xeon).", "r²SCAN relaxation of the stack in our DFT code, 10 runs (245 atoms): 190 to 806 s each on 16 vCPUs (AMD EPYC, Intel Xeon)."]}